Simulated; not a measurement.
{"property": "binding of a point defect to a dislocation", "host": "GaAs", "host_structure": "zinc-blende", "dislocation": "90° Shockley partial", "burgers_vector": "1/6⟨112⟩, 2.31 Å long", "line": "⟨110⟩", "glide_plane": "{111}", "core": "As core", "form": "glide set, with the double-period reconstruction", "defect": "Se in place of As", "series": ["Substitutes for As, and its vacancy, at the 90° Shockley partial (As core; double period) in GaAs, by defect", "Se in place of As at the dislocations of GaAs, by dislocation"], "definition": "The defect's energy in the perfect crystal less that at its best place found at the core, each over the same cell without it, so that a positive value means attraction. The defect is defined by the atoms added and removed, and may take any shape. The main value has the Fermi level at the middle of each method's own gap, and on each side the charge that HSE06 makes stable there, among those found. The cores' own bands keep their filling.", "cell": "A periodic cell of 576 atoms, 16.0 Å long along the line, has two straight dislocations of opposite sign, joined by a ribbon of intrinsic stacking fault. Each lies 20 Å from the nearest other, and the cell was strained to cancel its mean stress, except along the line. The two cores are chemically unlike, and can carry opposite charges, which shifts each one's electrostatic potential. One dislocation takes the defect.", "method": "Plane-wave PAW DFT in our DFT code, at 0 K, with no vibrations or spin–orbit coupling. Every run has a cutoff of 330 eV (the middle of its fade, and below the program's default for many elements), with our DFT code's larger frozen core for As, and Gaussian smearing of 0.01 eV. r²SCAN relaxed the structures, at its own lattice. The values in HSE06 and a dielectric-dependent r²SCAN hybrid (8.6% exact exchange, which is 1/ε∞ in r²SCAN) are single points on those. Each supercell's energy follows our DFT code's search for lower electronic states, magnetic ones included. The reference is a perfect supercell of 576 atoms with the same length along the line. Forces are under 0.02 eV/Å, at the k-point (¼, ¼, ¼). Charged cells have Kumagai and Oba's correction, with r²SCAN's static permittivity (a mean of 13.7), and the two cells are aligned by the potential at the atoms farthest from the cores. A charge counts only where our own test finds its carriers bound to the defect, and not spread through the cell or along a core. A carrier that only a hybrid's own relaxation would trap is missed.", "search": "At the core the learned potential PET-MAD made 64 relaxations, from unlike sites and from random leaps. At each charge of the main search another learned potential relaxed 44 starts. DFT relaxed 44 structures: the lowest of those and some sites picked for their strain or bonding, and at other charges its own lowest and some with a bond opened, and some in or beside the form in which the clean core traps a pair of carriers, and some from forms that were found for like defects or in other cells. The perfect crystal was searched likewise, with 3 in DFT.", "known_errors": "This kind of calculation missed its small check against measurements. In Si, r²SCAN binds neutral O 44% and neutral B 90% more strongly than measured, and neutral Au 53% more weakly, though measurements average over sites. A weaker check of sites, mostly against images of nitride alloys, passed with 9 of 10: in eight cases in GaN, AlN and diamond (four from one experiment) r²SCAN puts the solute on the observed side of the core, as its size alone would, and in GaN it picks the dislocation that gathers more Al, but not the one that gathers more Mg. Binding energies in other hosts, and the charge levels, are unchecked. In 15 repeats, a cell with 1.8 times the atoms changed r²SCAN's binding by 0.025 eV (3%) on average, and by up to 0.08 eV (20%) for a charged dopant in GaAs. In 5, a longer line changed it by 0.016 eV (1%) on average. In 29 random cases, two searches from different seeds, one twice as wide and neither with exchanges of atoms, gave main values within 0.05 eV in 25. For a vacancy and an interstitial in SiC they differed by 0.6 and 0.7 eV (19 and 66%). In 6 cases the energy at some charge differed by over 0.1 eV, so the other charges and the levels are less sure. On 67 bindings in 14 semiconductors, r²SCAN in VASP differed by 0.024 eV (2%) on average, and at most by 0.18 eV (43%), for Cu in InP. That leaves out five in which VASP ended in another spin state, and those in which it gave no value. In 58 tests of r²SCAN, PBEsol and RPBE on small cells, these settings gave forces within 0.5% of those at 600 eV with the default cores.", "doubts": ["A charged defect's binding here includes the electrostatic potential of a charged line, which depends on the distance to the other core, and in a real crystal on its screening.", "Some of these results are doubtful; see the notes after them."], "charge": {"at_the_core": -1, "in_the_perfect_crystal": 1}, "binding_energy_eV": {"r²SCAN": 0.8, "HSE06": 0.71, "dielectric-dependent r²SCAN hybrid": 0.84}, "agreement": "All find attraction. They span 0.13 eV, or 17% of their mean size.", "by_charge": {"+1": {"r²SCAN at the core": "4 Ga at 2.47–2.54 Å, 0.0 μB", "r²SCAN in the perfect crystal": "4 Ga at 2.56–2.57 Å, 0.0 μB", "binding_eV": {"r²SCAN": -0.1, "HSE06": -0.1}}, "0": {"r²SCAN at the core": "4 Ga at 2.50–2.54 Å, 1.0 μB, and metastable, as freeing carriers to a band gains 0.44 eV", "r²SCAN in the perfect crystal": "leaves electrons in a band"}, "−1": {"r²SCAN at the core": "3 Ga at 2.44–2.52 Å, 0.0 μB", "r²SCAN in the perfect crystal": "leaves electrons in a band"}, "−2": {"r²SCAN at the core": "3 Ga at 2.43–2.49 Å, 1.0 μB, but not stable while the clean core is neutral, so the core itself may hold these carriers", "r²SCAN in the perfect crystal": "not calculated"}, "−3": {"r²SCAN at the core": "3 Ga at 2.45–2.49 Å, 0.0 μB, but not stable while the clean core is neutral, so the core itself may hold these carriers", "r²SCAN in the perfect crystal": "not calculated"}}, "charge_levels": {"about": "Transitions between the charges that count, in eV above the perfect crystal's valence edge, so with no shallow, hydrogen-like ones. HSE06 has only the charges that r²SCAN makes stable, or nearly so, in or near its gap, at the core or in the crystal. The core's are given only within the window in which the clean core stays neutral, as judged by the clean array's bands and by opening a bond to trap two carriers. Here it's narrowed by a deeper trap, which separate runs found by relaxing a guest's charged form without the guest.", "r²SCAN": {"crystal's_gap": 0.96, "in_the_perfect_crystal": "none found", "window": [0.2, 0.51], "at_the_core": "none found", "binding_eV_with_the_Fermi_level_at_the_window's_ends": [0.25, 0.89]}, "HSE06": {"crystal's_gap": 1.36, "in_the_perfect_crystal": "none found", "window": [0.25, 0.78], "at_the_core": "none found", "binding_eV_with_the_Fermi_level_at_the_window's_ends": [-0.1, 0.95]}}, "by_place": {"about": "r²SCAN's binding at each unlike place that it relaxed, with the charge +1 there and in the perfect crystal. It leaves out 4 where the defect didn't hold that charge or the other dislocation changed, which may be lower.", "columns": ["x from the core's middle (Å)", "y", "the clean site's volume (% over the crystal's)", "nearest atoms", "binding (eV)"], "rows": [[-9.1, 9.5, 0.2, "4 Ga at 2.56–2.57 Å", -0.01, "between the dislocations"], [-2.1, -3.8, -6.0, "4 Ga at 2.47–2.54 Å", -0.1], [-3.4, 2.9, 3.5, "4 Ga at 2.55–2.75 Å", -0.18], [3.9, 2.9, 3.1, "4 Ga at 2.58–2.63 Å", -0.2], [3.8, 2.9, 3.7, "4 Ga at 2.56–2.64 Å", -0.24], [0.3, 2.9, 6.9, "4 Ga at 2.58–2.74 Å", -0.26]]}, "structures_in_r²SCAN": {"about": "Of the main states. Atoms are given in Å from the guest, with z along the line, and at the core y normal to {111}. The crystal's nearest neighbours are 2.45 Å apart. A Löwdin charge depends on its basis, and suits only a comparison of the two places.", "clean_core": {"period_ang": 8.02, "in_8.02_ang_of_line": {"rings_of_3_4_5_or_7_atoms": {"5": 4, "7": 8}, "atoms_without_their_four_usual_neighbours": {"As bonded to 1 As and 3 Ga": 4}}, "shortest_and_longest_bonds_ang": {"Ga–As": [2.39, 2.58], "As–As": [2.51, 2.51]}, "least_and_greatest_bond_angle_deg": [94, 133]}, "at_the_core": {"ang_from_the_core's_middle": 0.7, "side": "level with its middle", "clean_site's_Voronoi_volume_percent_over_the_crystal's": 1.9, "clean_site's_neighbours": {"As": 1, "Ga": 3}, "electron's_potential_energy_at_the_clean_site_over_the_far_atoms'_eV": -0.8, "nearest_atoms": "3 Ga at 2.44–2.52 Å", "ang_off_its_site": 0.72, "host_atoms_that_moved_over_0.3_bonds": 4, "Lowdin_charge_e": -0.06, "moment_added_to_the_cell_muB": 0.0, "charge_correction_eV": 0.06, "atoms": ["Se 0.00 0.00 0.00", "Ga -1.09 0.92 -1.98", "Ga -0.27 -2.44 -0.04", "Ga -1.10 0.90 2.08", "As 2.60 0.06 1.82", "As -0.43 3.28 1.94", "As 0.79 -3.21 2.00", "As -3.41 0.07 1.83", "As 0.89 -3.20 -2.04", "As 0.05 0.06 -3.92", "As -0.52 3.34 -2.03", "Ga 3.86 0.84 -0.13", "As -3.39 0.11 -2.13", "As -2.56 -3.22 -0.11", "Ga 3.07 -2.31 1.90"]}, "in_the_perfect_crystal": {"nearest_atoms": "4 Ga at 2.56–2.57 Å", "ang_off_its_site": 0.0, "host_atoms_that_moved_over_0.3_bonds": 0, "Lowdin_charge_e": 0.0, "moment_added_to_the_cell_muB": 0.0, "charge_correction_eV": 0.06, "atoms": ["Se 0.00 0.00 0.00", "Ga 2.42 0.86 0.00", "Ga -1.21 0.85 2.09", "Ga -1.21 0.86 -2.09", "Ga 0.00 -2.57 0.00", "As -1.15 3.29 2.00", "As -3.49 -0.01 -2.00", "As -3.49 -0.01 2.00", "As -1.15 3.29 -2.00", "As 3.47 -0.01 -2.02", "As -2.33 -3.27 0.00", "As 0.01 -0.01 -4.02", "As 0.01 -0.01 4.02", "As 3.47 -0.01 2.02", "As 2.31 3.29 0.00", "As 1.17 -3.27 2.02", "As 1.17 -3.27 -2.02"]}}, "notes_on_the_results": {"doubts": ["Atoms over two bonds from the defect moved by up to 1.2 Å, so the core has shifted or been rebuilt, and the value holds for one defect in each 16 Å of line."]}, "run_times": ["r²SCAN relaxation of the host alone in the dipole's cell, with a search for lower electronic states, in our DFT code (576 atoms): 49 s on one H100.", "a search of a defect's sites and shapes, with the learned potential PET-MAD, 2 runs (576 atoms): 212 to 237 s each on 16 vCPUs (AMD EPYC).", "r²SCAN relaxation of the defect in the dipole's cell, with a search for lower electronic states, in our DFT code, 44 runs (576 atoms): 50 to 153 s each on one H100.", "relaxations with a learned potential, and not DFT, 8 runs (576 atoms): 4 to 16 s each on one shared H100.", "r²SCAN relaxation of the host after the guest has left, in the dipole's cell, with a search for lower electronic states, in our DFT code, 6 runs (576 atoms): 58 to 100 s each on one H100.", "HSE06 single point of the defect in the dipole's cell, with a search for lower electronic states, in our DFT code, 3 runs (576 atoms): 124 to 135 s each on one H100.", "HSE06 single point of the host alone in the dipole's cell, with a search for lower electronic states, in our DFT code (576 atoms): 87 s on one H200.", "r²SCAN relaxation of carriers that the clean core traps, in the dipole's cell, with a search for lower electronic states, in our DFT code, 2 runs (576 atoms): 57 to 72 s each on one H200.", "HSE06 single point of carriers that the clean core traps, in the dipole's cell, with a search for lower electronic states, in our DFT code (576 atoms): 92 s on one H200.", "dielectric-dependent r²SCAN hybrid single point of the defect in the dipole's cell, with a search for lower electronic states, in our DFT code (576 atoms): 147 s on one H100.", "dielectric-dependent r²SCAN hybrid single point of the host alone in the dipole's cell, with a search for lower electronic states, in our DFT code (576 atoms): 120 s on one H200.", "r²SCAN relaxation of the host alone in the perfect supercell, with a search for lower electronic states, in our DFT code (576 atoms): 41 s on one H100.", "r²SCAN relaxation of the defect in the perfect supercell, with a search for lower electronic states, in our DFT code, 3 runs (576 atoms): 50 to 105 s each on one H100.", "HSE06 single point of the defect in the perfect supercell, with a search for lower electronic states, in our DFT code (576 atoms): 120 s on one H100.", "HSE06 single point of the host alone in the perfect supercell, with a search for lower electronic states, in our DFT code (576 atoms): 87 s on one H200.", "dielectric-dependent r²SCAN hybrid single point of the defect in the perfect supercell, with a search for lower electronic states, in our DFT code (576 atoms): 144 s on one H100.", "dielectric-dependent r²SCAN hybrid single point of the host alone in the perfect supercell, with a search for lower electronic states, in our DFT code (576 atoms): 114 s on one H200."]}